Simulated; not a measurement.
{"material": "amorphous SiO₂/largely crystalline HfO₂ with an oxide layer of Ba, at 3.6×10¹⁴ cations/cm²", "family": "thinner and thicker dipole layers between amorphous silica and largely crystalline hafnia", "design": {"dopant": "Ba", "codopant": null, "share": 50, "cations": 4}, "added_cations_1e14_per_cm2": {"Ba": 3.63}, "method": "Learned potentials made this structure. NEP89 quenched the two films, and PET-MAD relaxed them, and then, with every mass set to 25 u, melted the middle of the stack at 5000 K, held it at 3200 K for 4.5 ps, cooled it to 1400 K in 9 ps and then to 100 K, and relaxed it. r²SCAN at 500 eV (PAW, Γ point, dipole correction) then relaxed it for up to 12 steps, towards 0.12 eV/Å. Atoms tagged 0 stayed where the potentials put them, and those tagged 2 moved as one body. The undoped stacks' and crystalline oxides' values were calculated beforehand in the DFT code, with the same PAW files. A threshold shift is the vacuum step of a blank, which is the same stack with a layer of HfO₂, less this stack's. The blank's layer has as many cations as this one. What HSE06 adds to the blank is taken from a blank with eight. No cell was tested for whether bonds still join the silica to the hafnia.", "check_against_measurements": "At this dose the method failed its check. With La, Al and Y, mean shifts from the blank were 0.165 V off, where predicting no shift gives 0.166, though the three came out in the measured order. From the stack with no layer, which wasn't the check's zero, they were 0.05 V off. The measured values were interpolated or scaled from other doses, and the other elements and quantities are unchecked at this one. No measured shift was compared for Ba.", "limits": "There is no silicon channel, gate metal or fixed charge, and the layer was put at the interface by hand. The potentials have no explicit long-range electrostatics. PET-MAD's energies favour large dipoles more than r²SCAN's do, so it probably exaggerates differences between layers. The slab's free faces can set its gap. The melt's height is fixed by an assumed volume for each oxide, which the added thickness mostly repeats.", "note": "This is one small glass. Its step scatters from glass to glass by 0.6 to 1.2 V, depending on the layer, so only the mean of many is a prediction. A state's shares are as the DFT code divides it among the atoms, and another division would give other shares.", "zero_of_the_shifts": "The blank only adds HfO₂ to HfO₂, which should shift nothing, yet its vacuum step lies 0.21 ± 0.05 V from that of the stack with no layer, for an unknown cause. So the zero of these shifts is unsure by about that much, and those from the blank were mostly more negative than the measured ones.", "threshold_shift_of_all_cells_V": {"mean": -0.871, "standard_error": 0.087, "cells": 127, "mean_from_the_stack_with_no_layer": -0.658}, "r2SCAN": {"vacuum_step_hafnia_less_silica_eV": 0.25, "slab_gap_eV": 3.799, "highest_filled_state_shares": {"Si": 0.0, "O": 0.94, "Hf": 0.06, "Ba": 0.0}, "lowest_empty_state_shares": {"Si": 0.07, "O": 0.59, "Hf": 0.33, "Ba": 0.02}, "threshold_shift_V": -2.419, "largest_force_left_eV_per_angstrom": 0.092, "dopants": {"Ba": {"effective_coordination_number": 4.94, "oxygen_bond_angstrom": 2.689, "share_of_its_oxygens_on_Si": 0.43, "share_of_its_oxygens_on_Hf": 0.71}}, "Si_O_Si_bridges": 45, "oxygens_on_one_Si": 6, "O_O_bonds": 0}, "structure_from_the_learned_potentials": {"cell_angstrom": [10.5, 10.5, 29.0], "elements": "Si Si O O Si O Si O Si Si O O O O O O Si O O Si O O Si O O O O O Si O O O O Si O O Si Si O O Si O Si Si O O Si Si O O O O O O Si O O O O O O O Si O O Si O Si Si O O Si O O O O O O Hf O Hf O O O Hf O O O O O O O Hf O O Hf O O O Hf O Hf Hf Hf Hf O Hf O Hf Hf O Hf O O O O O Hf O O Hf Hf O O Hf Hf O O O O O O O O O Hf Hf O O O Hf O Hf Hf O Ba O Ba Ba Ba O O", "tags": "01010000111000011101111001001111111001100001110001010110001110011110111022211112211121111122122211112122122121122121211221212111121112221121111211111111", "positions_angstrom": [[4.026, 0.804, 6.414], [8.806, 5.067, 13.903], [7.85, 9.579, 5.567], [7.983, 6.321, 10.269], [6.425, 9.243, 6.325], [7.815, 1.216, 8.781], [9.622, 6.257, 6.243], [5.628, 2.714, 9.061], [4.519, 7.818, 12.021], [2.731, 2.57, 10.945], [1.754, 5.572, 11.817], [0.784, 2.546, 5.722], [5.471, 4.987, 5.774], [0.204, 5.222, 5.542], [9.85, 6.064, 7.861], [3.656, 7.129, 10.797], [7.219, 2.57, 9.409], [1.801, 10.014, 9.894], [6.724, 6.075, 7.835], [7.175, 5.403, 9.211], [10.475, 4.558, 10.166], [3.661, 3.85, 10.558], [0.592, 4.425, 11.69], [9.876, 7.841, 5.896], [8.093, 5.905, 5.733], [4.438, 9.447, 11.811], [2.8, 4.302, 5.662], [1.184, 4.244, 7.735], [7.57, 6.843, 11.76], [6.597, 2.199, 13.308], [1.572, 6.369, 9.29], [2.25, 1.993, 9.531], [7.428, 2.566, 10.98], [4.731, 4.029, 9.342], [5.76, 5.1, 9.986], [3.598, 0.368, 7.947], [8.024, 10.09, 8.691], [2.09, 6.768, 10.771], [6.053, 7.357, 11.783], [4.524, 2.376, 6.257], [1.084, 0.961, 6.026], [5.212, 10.276, 5.941], [9.383, 9.387, 6.137], [8.669, 9.531, 11.588], [3.027, 4.408, 14.664], [3.7, 1.578, 11.785], [1.238, 4.073, 6.123], [2.177, 0.593, 8.736], [4.113, 4.438, 7.914], [4.297, 0.334, 14.064], [6.049, 7.687, 5.926], [4.004, 7.324, 13.448], [2.629, 0.649, 5.545], [8.258, 9.321, 10.053], [7.852, 1.808, 12.358], [6.734, 9.429, 7.927], [9.28, 9.691, 7.742], [1.032, 0.646, 7.613], [7.883, 3.965, 8.86], [1.441, 3.029, 11.817], [1.251, 8.0, 11.41], [10.432, 10.447, 5.444], [4.257, 4.004, 6.357], [7.715, 0.169, 12.155], [7.667, 5.599, 12.818], [1.221, 9.6, 11.351], [10.212, 10.04, 11.709], [0.467, 5.274, 8.755], [3.692, 0.155, 12.592], [8.547, 8.048, 12.236], [2.08, 10.252, 12.59], [6.55, 6.152, 6.24], [5.515, 9.797, 22.744], [7.981, 8.378, 21.401], [2.965, 9.92, 22.857], [10.154, 0.229, 17.513], [6.723, 8.16, 16.674], [1.592, 9.821, 19.082], [1.401, 1.276, 18.165], [10.488, 9.948, 22.9], [9.817, 1.374, 22.547], [4.64, 6.975, 18.197], [0.246, 8.249, 20.853], [6.989, 5.338, 16.958], [9.584, 4.711, 22.414], [10.019, 6.612, 17.712], [0.234, 4.894, 20.71], [1.509, 4.684, 16.838], [5.873, 0.389, 16.852], [0.291, 1.128, 20.877], [3.076, 6.578, 22.785], [8.005, 4.526, 21.23], [6.028, 1.194, 14.932], [0.58, 3.037, 22.694], [8.45, 6.403, 22.875], [6.736, 9.982, 21.174], [9.18, 6.306, 14.879], [7.153, 9.985, 14.847], [5.396, 5.0, 20.679], [3.117, 3.401, 16.338], [5.544, 1.321, 20.938], [6.223, 8.296, 18.678], [4.22, 8.26, 22.295], [1.91, 3.033, 21.168], [7.954, 10.058, 16.661], [2.732, 8.287, 20.881], [1.621, 9.983, 21.251], [6.363, 2.98, 18.334], [4.272, 1.074, 22.548], [5.267, 1.144, 18.591], [1.918, 8.303, 16.956], [9.642, 8.053, 22.452], [0.39, 6.463, 22.756], [5.479, 8.295, 20.653], [2.81, 4.825, 20.94], [5.04, 2.798, 15.615], [5.797, 1.764, 23.556], [5.597, 5.03, 18.587], [1.642, 1.905, 16.3], [8.667, 2.983, 23.256], [6.946, 6.352, 21.358], [0.488, 4.891, 18.464], [8.055, 0.893, 21.826], [7.024, 6.539, 19.315], [4.339, 4.961, 22.449], [8.372, 6.911, 16.662], [9.487, 8.732, 16.033], [3.427, 1.583, 18.116], [1.725, 6.574, 19.135], [3.496, 3.038, 22.618], [4.435, 9.532, 18.502], [9.372, 3.855, 17.831], [9.3, 2.164, 12.829], [5.568, 6.79, 22.732], [2.75, 1.169, 21.026], [1.703, 6.487, 21.187], [7.81, 3.426, 16.834], [6.801, 10.277, 19.186], [6.028, 4.316, 23.236], [1.299, 3.007, 19.149], [2.988, 8.123, 18.635], [8.026, 1.558, 16.094], [10.492, 8.753, 17.904], [6.857, 2.831, 22.316], [3.987, 4.383, 17.82], [4.53, 8.667, 15.58], [8.223, 3.936, 14.849], [1.443, 6.334, 14.908], [5.076, 4.422, 13.37], [10.462, 0.96, 14.586], [10.147, 4.752, 12.967], [8.473, 8.609, 18.292]]}, "structure_after_r2SCAN": {"cell_angstrom": [10.5, 10.5, 29.0], "elements": "Si Si O O Si O Si O Si Si O O O O O O Si O O Si O O Si O O O O O Si O O O O Si O O Si Si O O Si O Si Si O O Si Si O O O O O O Si O O O O O O O Si O O Si O Si Si O O Si O O O O O O Hf O Hf O O O Hf O O O O O O O Hf O O Hf O O O Hf O Hf Hf Hf Hf O Hf O Hf Hf O Hf O O O O O Hf O O Hf Hf O O Hf Hf O O O O O O O O O Hf Hf O O O Hf O Hf Hf O Ba O Ba Ba Ba O O", "tags": "01010000111000011101111001001111111001100001110001010110001110011110111022211112211121111122122211112122122121122121211221212111121112221121111211111111", "positions_angstrom": [[4.026, 0.804, 6.414], [8.786, 5.122, 13.869], [7.85, 9.579, 5.567], [8.012, 6.324, 10.25], [6.425, 9.243, 6.325], [7.815, 1.216, 8.781], [9.622, 6.257, 6.243], [5.628, 2.714, 9.061], [4.536, 7.856, 11.948], [2.718, 2.591, 10.925], [1.743, 5.575, 11.792], [0.784, 2.546, 5.722], [5.471, 4.987, 5.774], [0.204, 5.222, 5.542], [9.85, 6.064, 7.861], [3.644, 7.155, 10.751], [7.227, 2.582, 9.394], [1.816, 10.009, 9.885], [6.724, 6.075, 7.835], [7.187, 5.404, 9.207], [10.469, 4.547, 10.145], [3.647, 3.867, 10.532], [0.575, 4.433, 11.676], [9.876, 7.841, 5.896], [8.093, 5.905, 5.733], [4.439, 9.484, 11.728], [2.8, 4.302, 5.662], [1.184, 4.244, 7.735], [7.572, 6.892, 11.72], [6.614, 2.232, 13.252], [1.56, 6.377, 9.279], [2.231, 2.002, 9.514], [7.493, 2.628, 10.952], [4.738, 4.033, 9.342], [5.773, 5.1, 9.98], [3.598, 0.368, 7.947], [8.024, 10.09, 8.691], [2.084, 6.776, 10.761], [6.067, 7.426, 11.652], [4.524, 2.376, 6.257], [1.084, 0.961, 6.026], [5.212, 10.276, 5.941], [9.383, 9.387, 6.137], [8.679, 9.563, 11.57], [3.05, 4.446, 14.608], [3.689, 1.59, 11.743], [1.238, 4.073, 6.123], [2.177, 0.593, 8.736], [4.113, 4.438, 7.914], [4.332, 0.357, 14.011], [6.049, 7.687, 5.926], [4.055, 7.366, 13.384], [2.629, 0.649, 5.545], [8.271, 9.314, 10.039], [7.884, 1.845, 12.328], [6.734, 9.429, 7.927], [9.28, 9.691, 7.742], [1.032, 0.646, 7.613], [7.88, 3.971, 8.812], [1.436, 3.045, 11.805], [1.242, 8.005, 11.403], [10.432, 10.447, 5.444], [4.257, 4.004, 6.357], [7.72, 0.218, 12.084], [7.642, 5.672, 12.8], [1.228, 9.604, 11.343], [10.224, 10.068, 11.673], [0.467, 5.274, 8.755], [3.706, 0.17, 12.552], [8.55, 8.085, 12.221], [2.097, 10.249, 12.58], [6.55, 6.152, 6.24], [5.582, 9.864, 22.678], [8.047, 8.444, 21.336], [3.032, 9.987, 22.791], [10.227, 0.282, 17.424], [6.792, 8.229, 16.617], [1.644, 9.87, 19.016], [1.464, 1.332, 18.132], [10.555, 10.015, 22.834], [9.883, 1.441, 22.482], [4.71, 7.043, 18.121], [0.308, 8.302, 20.786], [7.018, 5.395, 16.89], [9.65, 4.778, 22.349], [10.12, 6.685, 17.623], [0.302, 4.963, 20.636], [1.557, 4.724, 16.789], [5.91, 0.428, 16.793], [0.354, 1.201, 20.803], [3.143, 6.645, 22.719], [8.071, 4.593, 21.165], [6.063, 1.236, 14.892], [0.647, 3.104, 22.628], [8.516, 6.47, 22.809], [6.803, 10.049, 21.108], [9.199, 6.336, 14.851], [7.218, 10.048, 14.775], [5.467, 5.059, 20.609], [3.16, 3.458, 16.292], [5.611, 1.388, 20.873], [6.29, 8.361, 18.621], [4.286, 8.327, 22.23], [1.976, 3.1, 21.102], [8.024, 10.11, 16.596], [2.799, 8.354, 20.816], [1.688, 10.05, 21.185], [6.411, 3.042, 18.273], [4.338, 1.141, 22.482], [5.325, 1.195, 18.538], [2.01, 8.365, 16.877], [9.708, 8.12, 22.386], [0.456, 6.53, 22.69], [5.543, 8.355, 20.588], [2.877, 4.892, 20.875], [5.085, 2.853, 15.556], [5.864, 1.831, 23.49], [5.647, 5.095, 18.522], [1.706, 1.943, 16.263], [8.734, 3.05, 23.19], [7.012, 6.419, 21.292], [0.544, 4.958, 18.413], [8.122, 0.96, 21.76], [7.102, 6.605, 19.24], [4.406, 5.028, 22.384], [8.424, 6.957, 16.644], [9.543, 8.777, 15.967], [3.487, 1.648, 18.085], [1.791, 6.648, 19.062], [3.562, 3.105, 22.553], [4.498, 9.605, 18.476], [9.411, 3.961, 17.735], [9.331, 2.181, 12.812], [5.635, 6.857, 22.666], [2.816, 1.236, 20.961], [1.77, 6.554, 21.121], [7.835, 3.481, 16.782], [6.886, 10.331, 19.114], [6.094, 4.383, 23.17], [1.362, 3.081, 19.081], [3.056, 8.185, 18.576], [8.057, 1.613, 16.053], [10.566, 8.806, 17.84], [6.924, 2.898, 22.251], [4.045, 4.458, 17.746], [4.571, 8.694, 15.54], [8.182, 3.981, 14.784], [1.45, 6.386, 14.895], [5.111, 4.446, 13.342], [10.541, 1.012, 14.58], [10.108, 4.793, 12.919], [8.551, 8.648, 18.229]]}, "run_times": ["melt and quench of 2 cells with the learned potential PET-MAD, 64 runs (152 atoms): 2,449 to 5,325 s each on 4 vCPUs (AMD EPYC, Intel Xeon).", "r²SCAN relaxation, 127 runs (152 atoms): 85 to 1,193 s each on 16 vCPUs (AMD EPYC, Intel Xeon).", "HSE06 single point, 4 runs (152 atoms): 328 to 542 s each on 16 vCPUs (AMD EPYC)."]}